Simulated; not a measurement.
{"formula": "K2Tl2PtO6", "space_group": "C2/m", "property": "refractive index and optical absorption", "method": {"name": "r²SCAN by independent particles, moved to HSE06's gap, without excitons, local fields, phonons or spin–orbit coupling", "program": "dft", "known_error": "In our tests on 54 crystals with direct gaps over 1.2 eV, it missed the refractive index measured below the gap by 3% on average, while Abbe numbers were about a quarter too high, and absorption near the edge was often only half the measured."}, "notes": ["If p, d or f levels of Tl and Pt form a band edge, spin–orbit coupling mixes them, which can brighten a weak or forbidden transition, though not one that parity forbids, and can shrink the spread between polarisations.", "The onsets share the error of HSE06's gap. We have no test on such crystals, and in our tests on nine compounds of Pd, Pt or Ir without moments, none an oxide, fluoride or chloride, HSE06 missed the measured gap by 0.3 eV on average, either way.", "The remaining notes are on the crystal's structure and ground state.", "In our tests on compounds of Rh, Ir, Pd, Pt or Au with oxygen or a halogen, the gap in r²SCAN was typically 30 to 50% narrower than HSE06's, which may itself be too wide."], "caution": "Some of these results are doubtful; see the notes after them.", "structure": {"cell": {"a": 5.843, "b": 9.894, "c": 6.423, "beta": 107.74}, "sites": [["K", "4g", 0, 0.1696, 0], ["Tl", "4h", 0, 0.3353, 0.5], ["Pt", "2c", 0, 0, 0.5], ["O", "4i", 0.232, 0, 0.3236], ["O", "8j", 0.206, 0.1491, 0.6782]], "relaxed_in": "r²SCAN", "starting_structure": "a calculated one from the Alexandria database"}, "values": {"refractive_index_at_long_wavelengths": 2.2, "electronic_permittivity": 4.85, "refractive_index_at_589_nm": 2.34, "refractive_index_at_589_nm_by_polarisation": {"perpendicular to the ab plane": 2.03, "along b": 2.48, "along a": 2.49}, "birefringence_at_long_wavelengths": 0.351, "birefringence_at_589_nm": 0.456, "abbe_number": null, "onset_of_direct_absorption_at_1_per_μm_eV": 2.98, "onset_above_band_gap_eV": 0.58, "onset_of_direct_absorption_at_10_per_μm_eV": 3.38, "direct_absorption_at_589_nm_per_μm": 0, "efficiency_of_an_ideal_solar_cell_0.5_μm_thick_by_direct_absorption_percent": 4.4}, "ground_state": {"method": "r²SCAN", "program": "dft", "energy_above_hull_meV_per_atom": 0, "magnetic_order": "none"}, "notes_on_the_results": {"notes": ["Every transition is moved up by 0.88 eV, which makes the least direct gap 2.66 eV, as in HSE06. The band gap in HSE06 is 2.40 eV, and without phonons nothing is absorbed between the two.", "The transition across r²SCAN's least direct gap, at Γ, is forbidden or nearly so: its Kane energy 2|p|²/m is under 0.01 eV. The first transition at that point whose mean Kane energy is 1 eV or more lies 1.34 eV higher.", "Direct absorption that is under 1 per μm, but can still matter in a thick piece, begins at the least direct gap of 2.66 eV.", "Some polarisation reaches 1 per μm at 2.94 eV, and at 3.41 eV all of them do, a spread of 0.47 eV. The first polarisation lies along b and the last perpendicular to the ab plane, 90° apart.", "Up to 10 eV, the mean ε₂, smoothed by 0.1 eV, has 7 peaks, of which the lowest in energy and the most prominent are 4.0 at 3.6 eV, 5.8 at 4.9 eV, 6.9 at 6.9 eV and 3.7 at 7.7 eV.", "The mean index rises by 0.1323 from 656 to 486 nm, for an Abbe number of 10.1, which doesn't count, since the crystal absorbs at or near those wavelengths.", "Sunlight (AM1.5G) offers 7.5 mA/cm² above the band gap of 2.40 eV, of which a film 500 nm thick on a mirror, with no reflection at its front, absorbs 2.3 by direct transitions. With only the radiative loss of a perfect absorber with that gap, a film's efficiency would be 4.4%.", "Spin–orbit coupling, which is left out, narrows the least direct gap by 0.07 eV, and may move the onsets by as much."]}, "run_times": {"this_property": ["HSE06 single point with band energies (11 atoms, 100 k-points, bands at 5 k-points): 33 s on 16 vCPUs (Intel Xeon).", "r²SCAN single point with independent-particle optics (11 atoms, 100 k-points, 91 bands, k·p interpolation between the k-points): 56 s on 4 vCPUs (Intel Xeon).", "r²SCAN single point with independent-particle optics (11 atoms, 100 k-points, 1 k-point for the optics, 22 empty bands): 20 s on 4 vCPUs (Intel Xeon).", "Together these used 14 vCPU-minutes."]}}